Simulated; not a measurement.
{"formula": "SrCrF4", "space_group": "C2/c", "property": "magnetic ordering temperature, exchange couplings and magnons", "method": {"name": "r²SCAN+U (U = 1 eV on Cr) fit to collinear orders' energies, with a classical Monte Carlo", "program": "The DFT code and UppASD 6.0.2", "known_error": "On oxides and fluorides with a U it was mostly too low, and came within a quarter of the measured ordering temperature for 7 of 9 in our first test but only 1 of 11 in a second, where it gave 0.1 to 2 times the measured one, and it was far too high for a ferromagnetic iodide."}, "notes": ["The couplings are from the energies of collinear orders, with the relaxed crystal held. 16 runs were made, in cells of up to 24 atoms. The k-meshes have 24 to 48 points.", "The Curie–Weiss temperature is much rougher than an ordering temperature, and can have the wrong sign where couplings compete.", "A coupling's neighbours are the number of such pairs that an atom of its first site has, on average.", "With the same couplings, quantum spins S would have mean-field and Curie–Weiss temperatures (S + 1)/S times as large as these classical ones.", "With a U the couplings and magnons may still be too strong. Classical spins order too low, which can hide that in the temperature.", "The remaining notes are on the crystal's structure and ground state.", "In our tests on five chlorides and bromides, the gap in r²SCAN with a U was up to 1.5 eV too narrow. We have tested no fluoride, whose gap may be several eV too narrow.", "r²SCAN+U can choose the wrong magnetic order, or give one to a crystal that really has none."], "caution": "The crystal's structure or ground state is in some doubt; see the notes after the results.", "values": {"curie_temperature_K": 8.0, "mean_field_temperature_K": 13, "curie_weiss_temperature_K": 13, "model_keeps_the_order": true, "magnon_bandwidth_meV": 3.3, "spin_wave_stiffness_meV_Å2": 4.1, "exchange_stiffness_pJ_per_m": 0.07, "mean_spins_with_what_they_induce_μB": {"Cr": 4.0}, "chief_couplings": [{"pair": "Cr–Cr", "distance_Å": 3.83, "neighbours": 2, "J_meV": 1.2}, {"pair": "Cr–Cr", "distance_Å": 4.14, "neighbours": 2, "J_meV": 0.43}, {"pair": "Cr–Cr", "distance_Å": 5.63, "neighbours": 2, "J_meV": 0.03}, {"pair": "Cr–Cr", "distance_Å": 5.7, "neighbours": 2, "J_meV": 0.03}, {"pair": "Cr–Cr", "distance_Å": 6.51, "neighbours": 2, "J_meV": 0.01}, {"pair": "Cr–Cr", "distance_Å": 6.65, "neighbours": 4, "J_meV": 0.01}]}, "structure": {"cell": {"a": 7.171, "b": 11.205, "c": 5.627, "beta": 128.79}, "sites": [["Sr", "4e", 0, 0.1271, 0.25], ["Cr", "4e", 0, 0.6159, 0.25], ["F", "8f", 0.1674, 0.265, 0.6842], ["F", "8f", 0.2293, 0.4989, 0.2903]], "relaxed_in": "r²SCAN+U (U = 1 eV on Cr)", "starting_structure": "a calculated one from the Alexandria database"}, "ground_state": {"method": "r²SCAN+U", "program": "dft", "energy_above_hull_meV_per_atom": 37, "magnetic_order": "ferromagnetic"}, "notes_on_the_results": {"notes": ["They are fitted to E = −Σ J e·e over pairs of unit vectors, so a positive J favours parallel spins. There are 7 couplings, out to 6.7 Å, which take in those of longer bonds. Of the couplings, 1 is too small to tell from none, and taken as none. The fit misses the energies by 0.01 meV per spin, where those energies span 3.3 meV per spin.", "All of one atom's couplings add up to: Cr +3.45 meV.", "In the model this order is stable against every small turn, so no spiral, canting or other order lies lower.", "The magnons are from linear spin-wave theory without anisotropy. Their stiffness is the geometric mean of three principal values that run from 2.2 to 5.5 meV Å².", "The remaining notes are on the crystal's structure and ground state.", "The crystal lies 37 meV per atom above another structure of this formula, a measured one (COD 1534091) in space group I4/mcm.", "The lowest calculated mixture of competing phases rests on the fitted energy of Cr, with which that metal's compounds are usually off by 0.1 eV for each of its atoms, and seldom by over 0.3. Alloys and other metal-rich compounds of Cr are left out in r²SCAN+U, and one of them might lower the mixture."]}, "run_times": {"this_property": ["r²SCAN+U single point, 8 runs (spin-polarised): from 21 s to 71 s (both of those: 24 atoms, 24 k-points) on 4 vCPUs (Intel Xeon), summing to 4.7 min.", "r²SCAN+U single point, 8 runs (24 atoms, spin-polarised): from 6 s (30 k-points) to 25 s (24 k-points) on 16 vCPUs, summing to 1.9 min.", "UppASD, classical Heisenberg Monte Carlo temperature scan with the model's ground state and spin waves (2 spins and 14 couplings per cell, supercells of some thousands of spins): 22 s on 16 vCPUs (AMD EPYC).", "Together these used 55 vCPU-minutes."]}}